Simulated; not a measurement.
{"formula": "AgCd2GaSe4", "space_group": "Pmn2_1", "property": "piezoelectric response", "method": {"name": "r²SCAN+rVV10, from the Berry phases and stresses of strained cells, the Born charges and the vibrations at Γ, at 0 K, with the response to a field in r²SCAN", "program": "dft", "known_error": "In our tests of r²SCAN on three crystals like wurtzite, d₃₃ was 2 to 20% from the measured one, and a soft crystal's coefficients, or those whose electrons' and atoms' parts largely cancel, can be much further off."}, "notes": ["The coefficients are the independent ones of one domain, in Voigt's notation, with x along a and y in the plane of a and b. e is for a held strain, and d for a free crystal. Both change sign in the inverted crystal.", "The remaining notes are on the crystal's structure and ground state.", "r²SCAN+rVV10 puts Cu's and Ag's filled d levels too high, so such a compound's gap is typically 0.6 to 1.1 eV too narrow, and can close."], "caution": "Some of these results are doubtful; see the notes after them.", "structure": {"cell": {"a": 8.481, "b": 7.217, "c": 6.912}, "sites": [["Ag", "2a", 0, 0.1579, 0], ["Cd", "4b", 0.2466, 0.3252, 0.495], ["Ga", "2a", 0, 0.8228, 0.4997], ["Se", "2a", 0, 0.1367, 0.6183], ["Se", "2a", 0, 0.822, 0.1513], ["Se", "4b", 0.2369, 0.6744, 0.6128]], "relaxed_in": "r²SCAN+rVV10", "starting_structure": "a calculated one from the Open Quantum Materials Database"}, "values": {"largest_longitudinal_e_C_per_m2": 0.27, "largest_longitudinal_d_pC_per_N": 6.4, "largest_shear_d_pC_per_N": 10.9, "size_of_hydrostatic_d_pC_per_N": 1.0, "largest_longitudinal_g_mV_m_per_N": 69.1, "largest_thickness_coupling_k2_percent": 0.9, "largest_shear_thickness_coupling_k2_percent": 2.6, "largest_clamped_film_e31f_C_per_m2": 0.34, "largest_harvesting_figure_GPa": 1.3, "e_C_per_m2": {"e15": 0.14, "e24": 0.14, "e31": 0.18, "e32": 0.21, "e33": -0.27}, "d_pC_per_N": {"d15": 10.7, "d24": 10.9, "d31": 3.2, "d32": 4.2, "d33": -6.4}, "elastic_constants_GPa": {"C11": 77.0, "C12": 48.3, "C13": 41.9, "C22": 76.9, "C23": 42.1, "C33": 91.2, "C44": 12.8, "C55": 13.4, "C66": 14.4}}, "ground_state": {"method": "r²SCAN+rVV10", "program": "dft", "energy_above_hull_meV_per_atom": 2, "magnetic_order": "none"}, "notes_on_the_results": {"notes": ["The longitudinal e is largest in size along c, at −0.27 C/m². Of that, +0.69 comes from the electrons with the atoms held, and −0.96 from the atoms' shifts.", "A plate's most nearly longitudinal thickness vibration has a coupling k² of up to 0.9%, with the plate's normal along c. Along it, the static permittivity with the cell held is 10.1, and the stiffness against stretching is 91 GPa. A shear thickness vibration's k² is up to 2.6%, with the normal along (x, y, z) = (0.00, 0.52, 0.85). Its motion is along (x, y, z) = (0.00, 0.91, −0.42), with an e of 0.21 C/m² in size and a stiffness at zero field of 18.5 GPa. The static permittivity along that normal is 10.0.", "In a film that its substrate holds in the plane, the transverse coefficient e₃₁,f, which is the charge on its faces for a stretch in the plane, is up to 0.34 C/m² in size, with the film's normal along c. With that normal, e₃₁,f is +0.34 C/m² for a stretch along (x, y, z) = (0.00, 1.00, 0.00), against +0.31 for one across that. Of the +0.34, −0.62 comes from the electrons with the atoms held, and +0.96 from the atoms' shifts. The harvesting figure e₃₁,f²/ε is up to 1.3 GPa, with the normal along c, where the film's relative permittivity is 10.2.", "In size, the largest longitudinal d is 6.4 pC/N, along c. The largest voltage coefficient g of a plate with electrodes on its faces, which is d over the free crystal's permittivity, both along its normal, is 69.1 mV m/N, along c. The largest shear coefficient of any cut is 10.9 pC/N in size, with the field along b, and the shear in a plane that contains the field. The hydrostatic coefficient, which is the polarisation that an equal pressure on all sides gives, is 1.0 pC/N in size. For a field along the polar axis, in whichever sense gives the larger result, the least of the three principal strain coefficients is −4.2 pC/N.", "The electrons' and the atoms' parts largely cancel, so e and the figures that follow from it are rough."]}, "run_times": {"this_property": ["r²SCAN+rVV10 finite-difference Γ-point phonons with their ground state (16 atoms, 72 k-points): 8.9 min on 16 vCPUs (Intel Xeon).", "r²SCAN DFPT permittivity and Born charges with their ground state (16 atoms, 72 k-points, further k-points of its own for the field's response): 3.8 min on 16 vCPUs (Intel Xeon).", "r²SCAN+rVV10 single point with Berry-phase polarisation, 7 runs (16 atoms, 294 k-points): 54 to 88 s each on 16 vCPUs (Intel Xeon), summing to 8.5 min.", "Together these used 5.6 vCPU-hours."]}}